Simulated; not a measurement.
{"material": "HfO2 with La on 6.25% of the cation sites and H on 3.12% of the anion sites, stress-free", "series": ["HfO2 with 2 La on cation sites and 2 X on anion sites, in a cell of 32 formula units, stress-free: the element X changes", "Fluorite oxides with 2 La on cation sites and 2 H on anion sites, in a cell of 32 formula units, stress-free: the host changes", "HfO2 with 2 X on cation sites and 2 H on anion sites, in a cell of 32 formula units, stress-free: the element X changes", "HfO2 with n La on cation sites and n H on anion sites, in a cell of 32 formula units, stress-free: the number n changes"], "method": "Plane-wave PAW DFT in our DFT code, with static nuclei, in a neutral periodic cell of 32 formula units, Hf30La2O62H2. Structures were searched with the learned potential PET-MAD, which also proposed the steps, and relaxed on r²SCAN+rVV10's forces at the k-point (¼, ¼, ¼). Values in r²SCAN, PBEsol and LDA are each relaxed again in that functional, on its own lattice, and HSE06's are single points on the r²SCAN+rVV10 structures. Energies, gaps and charges are taken on four k-points that include Γ, after a search for lower electronic states, which also tries spin in the main method, and in the others if the gap is narrow. A gap is between the last filled and the first empty level there, a defect's included. The smooth cutoff is centred at 570 eV, or 510 eV in HSE06. The cell's edges are free and its angles held, but for the monoclinic phase's own. The polar phase's long axis is a, its polar and spacer layers alternate along b, and its polar axis is c. Space groups are those of the pure oxides. Each phase was tested for a plateau by relaxing its atoms further, towards 0.001 eV/Å, and then its cell if they moved, and any fall of over 0.5 meV per formula unit was kept. The cations are in one fixed quasi-random arrangement. Coordinations are Hoppe's effective ones, with their weighted bond lengths. PET-MAD tried each compensating vacancy or guest anion on each site in turn, separately in each stress-free phase. The search for the tetragonal phase leans against forms in which Hf and Zr lose their eighth bond, and of two searches for a sevenfold phase, one that keeps it whole is preferred to one that half collapses. Two cells' levels are lined up by the mean electrostatic potential at their O atoms. There is no vibrational, surface or interface energy.", "known_errors": ["The checks against measurements give mean differences, for r²SCAN+rVV10 unless another method is named. Our marks were set beforehand. A value's is in brackets, and changes between compositions or stresses have to be within 50% of their size, with 80% going the right way.", "The polar phase's lattice constants, against measured ones of HfO2 with Ce, Y or Zr and of ZrO2: 0.6% off on 16 values (mark 1%). This met our marks.", "The HSE06 gap, against a film of Hf0.5Zr0.5O2: 6% too high on 1 value (mark 10%). This met our marks.", "The tetragonal phase's energy over the monoclinic's at 0 K, against the heats of that change in hot HfO2 and ZrO2: 28% too high on 2 values (mark 30%); the change is 98% off. This missed our marks.", "Whether the dopants with which one lab found a high remanent polarisation (Y, La, Sr, Ba, Nd, Sm and Er) favour polar over monoclinic HfO2, at 6.25%, more than those with a low one (Al, Ga, In, Mg, Co and Ni): 42 of 42 pairs go the right way. This met our marks. The order within either group wasn't tested.", "Which way HfO2's phases move with more Y, Sr, Ba, Mg or Ce, against experiment: 5 of 6 go the right way. This met our marks. The wrong one is Mg's.", "Other dopants weren't checked, nor the effects of vacancies or strain.", "VASP's r²SCAN+rVV10 differs by 6% on 23 energies (of 36 meV per formula unit on average).", "In undoped crystals, on 33 energies (of 47 meV per formula unit on average), the differences from the RPA are 6% for r²SCAN+rVV10, 33% for r²SCAN, 13% for PBEsol, 35% for LDA and 50% for HSE06.", "A doped cell's stress-free phases are searched twice, the second time harder. So a lower form may remain.", "Another quasi-random arrangement of the dopants changed 84 energies between phases by 24% on average, and 28 meV per formula unit at most."], "doubts": ["Some of these results are doubtful; see the notes after them."], "energy_over_the_polar_phase_meV_per_formula_unit": {"monoclinic (P2₁/c)": {"r²SCAN+rVV10": -15.1, "r²SCAN": -31.3, "PBEsol": -30.8, "LDA": -18.8, "HSE06": -39.7, "methods_agree_on_the_sign": "yes"}, "antipolar orthorhombic (Pbca)": {"r²SCAN+rVV10": -12.4, "r²SCAN": -8.7, "PBEsol": -9.8, "LDA": -11.7, "HSE06": -6.7, "methods_agree_on_the_sign": "yes"}, "tetragonal (P4₂/nmc)": {"r²SCAN+rVV10": 63.9, "r²SCAN": 64.5, "PBEsol": 55.3, "LDA": 49.5, "HSE06": 57.6, "methods_agree_on_the_sign": "yes"}, "non-polar orthorhombic (Pbcn)": {"r²SCAN+rVV10": 66.5, "r²SCAN": 24.7, "PBEsol": 65.0, "HSE06": 3.4, "methods_agree_on_the_sign": "yes among these, but there is no value in LDA"}}, "lowest_of_these": {"r²SCAN+rVV10": "monoclinic", "r²SCAN": "monoclinic", "PBEsol": "monoclinic", "LDA": "monoclinic", "HSE06": "monoclinic"}, "r²SCAN+rVV10_over_the_polar_phase_in_two_other_quasi_random_arrangements_searched_once_meV_per_formula_unit": [{"monoclinic": -22.9, "antipolar": -14.1, "tetragonal": 59.2, "Pbcn": 58.9}, {"monoclinic": -19.6, "antipolar": -11.6, "tetragonal": 58.1, "Pbcn": 61.1}], "changes": {"from": "HfO2, stress-free", "the monoclinic (P2₁/c) phase's energy over the polar phase's, in meV per formula unit": {"r²SCAN+rVV10": 29.1, "r²SCAN": 30.4, "PBEsol": 30.0, "LDA": 30.8, "HSE06": 29.6, "methods_agree_on_the_sign": "yes"}, "the antipolar orthorhombic (Pbca) phase's energy over the polar phase's, in meV per formula unit": {"r²SCAN+rVV10": 7.4, "r²SCAN": 7.3, "PBEsol": 6.9, "LDA": 6.9, "HSE06": 6.7, "methods_agree_on_the_sign": "yes"}, "the tetragonal (P4₂/nmc) phase's energy over the polar phase's, in meV per formula unit": {"r²SCAN+rVV10": -17.4, "r²SCAN": -18.2, "PBEsol": -20.0, "LDA": -18.8, "HSE06": -19.6, "methods_agree_on_the_sign": "yes"}, "the non-polar orthorhombic (Pbcn) phase's energy over the polar phase's, in meV per formula unit": {"r²SCAN+rVV10": 0.6, "r²SCAN": 4.3, "PBEsol": 2.4, "HSE06": 7.5, "methods_agree_on_the_sign": "too close to tell among these, but there is no value in LDA"}, "the polar phase's gap, in eV": {"r²SCAN+rVV10": -0.31, "r²SCAN": -0.28, "PBEsol": -0.26, "LDA": -0.3, "HSE06": -0.36, "methods_agree_on_the_sign": "yes"}, "the polar phase's last filled and first empty levels, in eV": {"HSE06": [0.05, -0.31]}}, "phases": {"polar orthorhombic (Pca2₁)": {"search": "PET-MAD relaxed 171 starts, of which 171 kept this phase, and r²SCAN+rVV10 refined 12.", "r²SCAN+rVV10": {"a_b_c_A": [5.257, 5.049, 5.081], "volume_per_cation_site_A3": 33.71, "by_element": {"La": {"coordination": 7.0, "bond_A": 2.366, "bader_charge_e": 2.12}, "Hf": {"coordination": 6.7, "bond_A": 2.13, "bader_charge_e": 2.72}, "O": {"coordination": 3.4, "bond_A": 2.136, "bader_charge_e": -1.36}, "H": {"coordination": 2.8, "bond_A": 2.086, "bader_charge_e": -0.63}}, "mean_anion_shifts_from_fluorite_A": {"tetragonal_along_a": 0.35, "polar_along_c": 0.28, "antipolar_along_c": 0.283}, "rms_shift_from_the_pure_phase_A": 0.12}, "r²SCAN": {"a_b_c_A": [5.274, 5.061, 5.097]}, "PBEsol": {"a_b_c_A": [5.252, 5.048, 5.079]}, "LDA": {"a_b_c_A": [5.204, 5.008, 5.034]}, "gap_eV": {"r²SCAN+rVV10": 4.67, "r²SCAN": 4.7, "PBEsol": 4.12, "LDA": 4.07, "HSE06": 5.78}, "lowest_sites_found": [{"what": "H", "bonded_sites": ["Hf", "Hf", "La"], "nearest_dopant_A": 2.0}, {"what": "H", "bonded_sites": ["Hf", "Hf", "La"], "nearest_dopant_A": 2.0}]}, "monoclinic (P2₁/c)": {"search": "PET-MAD relaxed 171 starts, of which 171 kept this phase, and r²SCAN+rVV10 refined 18.", "r²SCAN+rVV10": {"a_b_c_A": [5.271, 5.12, 5.215], "angles_deg": [90.0, 90.0, 98.6], "volume_per_cation_site_A3": 34.79, "by_element": {"La": {"coordination": 6.5, "bond_A": 2.33, "bader_charge_e": 2.12}, "Hf": {"coordination": 6.7, "bond_A": 2.126, "bader_charge_e": 2.71}, "O": {"coordination": 3.4, "bond_A": 2.134, "bader_charge_e": -1.36}, "H": {"coordination": 2.8, "bond_A": 2.061, "bader_charge_e": -0.63}}}, "r²SCAN": {"a_b_c_A": [5.311, 5.146, 5.212], "angles_deg": [90.0, 90.0, 98.9]}, "PBEsol": {"a_b_c_A": [5.285, 5.128, 5.205], "angles_deg": [90.0, 90.0, 99.0]}, "LDA": {"a_b_c_A": [5.224, 5.08, 5.171], "angles_deg": [90.0, 90.0, 98.9]}, "gap_eV": {"r²SCAN+rVV10": 4.62, "r²SCAN": 4.63, "PBEsol": 4.03, "LDA": 4.0, "HSE06": 5.75}, "last_filled_and_first_empty_levels'_shifts_from_the_polar_phase_eV": {"HSE06": [-0.02, -0.04]}, "lowest_sites_found": [{"what": "H", "bonded_sites": ["Hf", "Hf", "La"], "nearest_dopant_A": 2.1}, {"what": "H", "bonded_sites": ["Hf", "Hf", "La"], "nearest_dopant_A": 2.1}]}, "antipolar orthorhombic (Pbca)": {"search": "PET-MAD relaxed 171 starts, of which 171 kept this phase, and r²SCAN+rVV10 refined 6.", "r²SCAN+rVV10": {"a_b_c_A": [5.243, 5.024, 5.084], "volume_per_cation_site_A3": 33.48, "by_element": {"La": {"coordination": 6.9, "bond_A": 2.361, "bader_charge_e": 2.12}, "Hf": {"coordination": 6.8, "bond_A": 2.133, "bader_charge_e": 2.72}, "O": {"coordination": 3.4, "bond_A": 2.138, "bader_charge_e": -1.36}, "H": {"coordination": 2.9, "bond_A": 2.093, "bader_charge_e": -0.63}}}, "r²SCAN": {"a_b_c_A": [5.253, 5.04, 5.1]}, "PBEsol": {"a_b_c_A": [5.239, 5.024, 5.082]}, "LDA": {"a_b_c_A": [5.197, 4.981, 5.037]}, "gap_eV": {"r²SCAN+rVV10": 4.58, "r²SCAN": 4.59, "PBEsol": 4.01, "LDA": 3.97, "HSE06": 5.68}, "last_filled_and_first_empty_levels'_shifts_from_the_polar_phase_eV": {"HSE06": [-0.02, -0.12]}, "lowest_sites_found": [{"what": "H", "bonded_sites": ["Hf", "Hf", "La"], "nearest_dopant_A": 2.0}, {"what": "H", "bonded_sites": ["Hf", "Hf", "La"], "nearest_dopant_A": 2.0}]}, "tetragonal (P4₂/nmc)": {"search": "PET-MAD relaxed 251 starts, of which 224 kept this phase, and r²SCAN+rVV10 refined 18.", "r²SCAN+rVV10": {"a_b_c_A": [5.184, 5.084, 5.104], "volume_per_cation_site_A3": 33.63, "by_element": {"La": {"coordination": 7.8, "bond_A": 2.43, "bader_charge_e": 2.15}, "Hf": {"coordination": 6.7, "bond_A": 2.135, "bader_charge_e": 2.73}, "O": {"coordination": 3.3, "bond_A": 2.146, "bader_charge_e": -1.37}, "H": {"coordination": 2.4, "bond_A": 2.074, "bader_charge_e": -0.61}}, "rms_shift_from_the_pure_phase_A": 0.24, "share_of_Hf_and_Zr_with_eight_bonds_of_those_that_vacancies_allow": 0.67}, "r²SCAN": {"a_b_c_A": [5.213, 5.097, 5.115]}, "PBEsol": {"a_b_c_A": [5.144, 5.091, 5.126]}, "LDA": {"a_b_c_A": [5.107, 5.039, 5.066]}, "gap_eV": {"r²SCAN+rVV10": 4.56, "r²SCAN": 4.63, "PBEsol": 3.86, "LDA": 3.82, "HSE06": 5.61}, "last_filled_and_first_empty_levels'_shifts_from_the_polar_phase_eV": {"HSE06": [0.4, 0.24]}, "lowest_sites_found": [{"what": "H", "bonded_sites": ["Hf", "Hf", "Hf", "Hf"], "nearest_dopant_A": 4.2}, {"what": "H", "bonded_sites": ["Hf", "Hf", "Hf", "Hf"], "nearest_dopant_A": 4.3}]}, "non-polar orthorhombic (Pbcn)": {"search": "PET-MAD relaxed 171 starts, of which 171 kept this phase, and r²SCAN+rVV10 refined 13.", "r²SCAN+rVV10": {"a_b_c_A": [5.696, 4.957, 5.214], "volume_per_cation_site_A3": 36.81, "by_element": {"La": {"coordination": 6.3, "bond_A": 2.362, "bader_charge_e": 2.15}, "Hf": {"coordination": 5.8, "bond_A": 2.079, "bader_charge_e": 2.73}, "O": {"coordination": 2.8, "bond_A": 2.084, "bader_charge_e": -1.37}, "H": {"coordination": 2.7, "bond_A": 2.089, "bader_charge_e": -0.64}}}, "r²SCAN": {"a_b_c_A": [5.737, 4.954, 5.238]}, "PBEsol": {"a_b_c_A": [5.697, 4.958, 5.209]}, "gap_eV": {"r²SCAN+rVV10": 5.1, "r²SCAN": 5.09, "PBEsol": 4.51, "HSE06": 6.2}, "last_filled_and_first_empty_levels'_shifts_from_the_polar_phase_eV": {"HSE06": [-0.23, 0.19]}, "lowest_sites_found": [{"what": "H", "bonded_sites": ["Hf", "Hf", "La"], "nearest_dopant_A": 2.0}, {"what": "H", "bonded_sites": ["Hf", "Hf", "La"], "nearest_dopant_A": 2.0}]}}, "r²SCAN+rVV10_structure_of_the_polar_phase": {"cell_A": [[10.513, 0.0, 0.0], [0.0, 10.098, 0.0], [0.0, 0.0, 10.162]], "fractional_positions": {"La": "0.0058 0.9950 0.0048; 0.2465 0.4977 0.2517", "Hf": "0.0154 0.0107 0.4997; 0.9813 0.2447 0.2525; 0.9822 0.2433 0.7520; 0.0154 0.5107 0.0004; 0.0154 0.5097 0.5031; 0.9860 0.7391 0.2546; 0.9841 0.7344 0.7419; 0.2362 0.0115 0.2566; 0.2324 0.0084 0.7476; 0.2652 0.2332 0.9918; 0.2649 0.2400 0.5054; 0.2327 0.5087 0.7521; 0.2693 0.7418 0.0004; 0.2671 0.7462 0.5030; 0.5187 0.0080 0.9979; 0.5178 0.0120 0.5001; 0.4902 0.2366 0.2475; 0.4841 0.2421 0.7510; 0.5149 0.5093 0.9963; 0.5143 0.5128 0.4979; 0.4860 0.7490 0.2509; 0.4832 0.7429 0.7490; 0.7375 0.0111 0.2476; 0.7336 0.0108 0.7470; 0.7641 0.2472 0.0000; 0.7666 0.2443 0.5002; 0.7323 0.5113 0.2515; 0.7311 0.5089 0.7466; 0.7609 0.7340 0.9984; 0.7648 0.7447 0.5005", "O": "0.1426 0.1511 0.1324; 0.1166 0.1512 0.3781; 0.1303 0.1452 0.6249; 0.1242 0.1544 0.8691; 0.0544 0.4089 0.1760; 0.1762 0.4078 0.4568; 0.0610 0.4168 0.6922; 0.1891 0.4152 0.9435; 0.1238 0.6622 0.1189; 0.1143 0.6501 0.3830; 0.1330 0.6469 0.6265; 0.1138 0.6443 0.8728; 0.0707 0.9142 0.2162; 0.1892 0.9205 0.4466; 0.0614 0.9118 0.6886; 0.1943 0.9040 0.9212; 0.3879 0.1068 0.1220; 0.3696 0.1134 0.3742; 0.3846 0.1080 0.6237; 0.3689 0.1013 0.8718; 0.4202 0.3537 0.4118; 0.3150 0.3382 0.6855; 0.4329 0.3392 0.9307; 0.3957 0.6197 0.1185; 0.3772 0.6226 0.3834; 0.3810 0.6048 0.6274; 0.3660 0.6060 0.8740; 0.3191 0.8461 0.1789; 0.4324 0.8521 0.4262; 0.3192 0.8412 0.6799; 0.4415 0.8394 0.9285; 0.6335 0.1457 0.1240; 0.6181 0.1469 0.3740; 0.6334 0.1478 0.6244; 0.6137 0.1433 0.8748; 0.5556 0.4125 0.1778; 0.6775 0.4104 0.4289; 0.5637 0.4105 0.6773; 0.6811 0.4122 0.9262; 0.6366 0.6446 0.1249; 0.6181 0.6490 0.3749; 0.6312 0.6458 0.6241; 0.6155 0.6449 0.8734; 0.5743 0.9110 0.1767; 0.6845 0.9120 0.4265; 0.5675 0.9110 0.6772; 0.6950 0.9109 0.9287; 0.8743 0.1206 0.1331; 0.8666 0.1062 0.3780; 0.8827 0.1069 0.6243; 0.8565 0.1182 0.8684; 0.8086 0.3461 0.1808; 0.9290 0.3445 0.4290; 0.8154 0.3432 0.6767; 0.9320 0.3428 0.9309; 0.8805 0.6080 0.1231; 0.8643 0.6085 0.3736; 0.8795 0.6051 0.6224; 0.8641 0.6066 0.8717; 0.8308 0.8519 0.1610; 0.9316 0.8401 0.4365; 0.8161 0.8395 0.6831", "H": "0.3290 0.3158 0.1616; 0.9260 0.8133 0.9122"}}, "notes_on_the_results": {"doubts": ["The cell that is listed as tetragonal is so only on average. It has distorted with the cell's own period, and only 67% of the Hf and Zr that could have eight bonds keep them. An undistorted tetragonal phase would lie higher.", "In LDA, the Pbcn phase relaxed to a structure nearer to the tetragonal phase. It ended 0.28 Å rms from the pure tetragonal phase, with 0 atoms over 0.7 Å from its sites, and 26% of the way to the antipolar phase."]}, "run_times": ["one phase's search with PET-MAD, and its r²SCAN+rVV10 relaxations in our DFT code, 20 runs (96 atoms): 714 to 5,046 s each on 8 vCPUs (AMD EPYC, AMD EPYC 9755, Intel Xeon).", "tighter r²SCAN+rVV10 relaxations of the phases in our DFT code, 15 runs (96 atoms): 67 to 132 s each on 8 vCPUs (AMD EPYC 9755).", "r²SCAN+rVV10 single points in our DFT code, with a search for lower electronic states and Bader charges (96 atoms): 2,181 s on 8 vCPUs (AMD EPYC 9755).", "the phases, bands and saddle relaxed again in r²SCAN, in our DFT code, with steps from PET-MAD (96 atoms): 2,456 s on 8 vCPUs (AMD EPYC 9755).", "tighter r²SCAN relaxations of the phases in our DFT code (96 atoms): 473 s on 8 vCPUs (AMD EPYC 9755).", "r²SCAN single points in our DFT code, with a search for lower electronic states (96 atoms): 1,110 s on 8 vCPUs (AMD EPYC 9755).", "the phases, bands and saddle relaxed again in PBEsol, in our DFT code, with steps from PET-MAD (96 atoms): 2,360 s on 8 vCPUs (AMD EPYC 9755).", "tighter PBEsol relaxations of the phases in our DFT code (96 atoms): 457 s on 8 vCPUs (AMD EPYC 9755).", "PBEsol single points in our DFT code, with a search for lower electronic states (96 atoms): 262 s on 8 vCPUs (AMD EPYC 9755).", "the phases, bands and saddle relaxed again in LDA, in our DFT code, with steps from PET-MAD (96 atoms): 4,186 s on 8 vCPUs (AMD EPYC 9755).", "tighter LDA relaxations of the phases in our DFT code (96 atoms): 252 s on 8 vCPUs (AMD EPYC 9755).", "LDA single points in our DFT code, with a search for lower electronic states (96 atoms): 294 s on 8 vCPUs (AMD EPYC 9755).", "HSE06 single points in our DFT code, with a search for lower electronic states, 2 runs (96 atoms): 85 to 94 s each on one H100.", "r²SCAN+rVV10 single points in our DFT code, with a search for lower electronic states, 3 runs (96 atoms): 296 to 455 s each on 8 vCPUs (AMD EPYC 9755)."]}